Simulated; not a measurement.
{"formula": "MgTe2O5", "space_group": "Pbcn", "property": "point defect", "of": {"defect": "Nd on Te's site"}, "method": {"name": "HSE06 supercell at one k-point, with the atoms held where r²SCAN left them after a search in PBEsol, and corrected for its size, with the 4f electrons of Nd held in the core, as many as Nd³⁺ has", "program": "VASP 6.6.1, with our DFT code for the band gap and the permittivities, and pydefect 0.10.1 for the correction", "known_error": "This sort of defect wasn't checked systematically, but donors' levels deeper than 0.1 eV were 0.3 eV from measured ones on average, and anion vacancies' 0.5 eV; any level at which the 4f shell of Nd gains or loses an electron is missing, and so is any charge that needs one; it binds localised holes less deeply than our study in r²SCAN, by up to 2 eV in the widest gaps."}, "notes": ["Charges from +1 to −1 were calculated, in a supercell of 128 atoms whose images lie 12.9 Å apart. There, at one mean-value k-point, away from Γ, VASP relaxed ten defect structures with PBEsol, and then, with r²SCAN, the best at each charge that the defect held. A relaxation stops, often at its first step in the second functional, once it is predicted to gain under 4 meV more in the first or 8 meV in the second, and that gain is counted. One that runs out of steps may have up to 50 meV left. The size correction (after Kumagai and Oba) uses a static permittivity of 8 to 21 by axis.", "The 4f electrons of Nd are held in the core, so any band edge, level or trapping that they would bring is left out.", "This Nd has no valence electron left to give once the defect's charge is −1, so at +1 the further holes are on the host's atoms. Only the nearest neighbours are listed, so longer bonds may be left out.", "The remaining notes are on the crystal's structure and ground state.", "The gap in r²SCAN is typically 20 to 30% too narrow, by our tests."], "caution": "Some of these results are doubtful; see the notes after them.", "structure": {"cell": {"a": 7.291, "b": 10.697, "c": 5.988}, "sites": [["Mg", "4c", 0, 0.0574, 0.25], ["Te", "8d", 0.1347, 0.3455, 0.009], ["O", "4c", 0, 0.4372, 0.25], ["O", "8d", 0.1485, 0.066, 0.5504], ["O", "8d", 0.1897, 0.2051, 0.1832]], "relaxed_in": "r²SCAN", "starting_structure": "a measured one from the Crystallography Open Database"}, "values": {"host_band_gap_eV": 3.37, "stable_charges": null, "transition_levels": [{"charges": "+1/-1", "above_valence_band_eV": null, "below_conduction_band_eV": null}]}, "ground_state": {"method": "r²SCAN", "program": "our DFT code", "energy_above_hull_meV_per_atom": 10, "magnetic_order": "none"}, "notes_on_the_results": {"notes": ["VASP then ran HSE06 on three of the defect's structures and on the perfect cell, with the atoms held. Those are the states that were stable in r²SCAN or might become so, and the hybrid hasn't tested any other charge. The valence-band top is the perfect cell's highest level, moved by r²SCAN's step from its k-point to the true top, and the gap of 3.4 eV is HSE06's by our DFT code. These values leave out spin–orbit coupling, which narrows the ground state's gap by 0.05 eV.", "As the Fermi level rises through the gap, the defect's charge seems to go from +1 to −1. (+1/−1) isn't settled: at a charge of 0, the study in r²SCAN, with self-interaction taken out, traps its hole, and the hybrid binds it less than that study does, and by under 0.6 eV if at all, on a structure from that study. Whatever that state's energy, the charges +1 and −1 cross 0.31 eV above the valence-band top and 3.06 eV below the conduction-band bottom, so the acceptor level is at least that deep. The charge of +1 may not be stable at all, since the state at a charge of 0 may lie lower.", "Counting from the valence-band top, the study from r²SCAN's energies, in the same gap, has (0/−1) at 0.81 eV. That study's energy at a charge of 0 isn't plain r²SCAN's, whose self-interaction tends to spread a carrier. The trapped hole's energy is taken from its orbital, as calculated in the same structure without that carrier.", "At a charge of −1, it has 4 O at 2.10 to 2.40 Å, where Te had 4 O at 1.86 to 2.40 Å. At a charge of +1, it has 7 O at 2.29 to 2.71 Å, where Te had 4 O at 1.86 to 2.40 Å, and lies 0.6 Å off the site, and one O atom has moved 1.5 Å off its site, and two O have formed a bond of 1.49 Å.", "At a charge of −1, HSE06 leaves a force of 0.7 eV/Å, net of any in the perfect cell, on an atom, so that state might gain up to some tenths of an eV by relaxing. With self-interaction taken out, the study in r²SCAN traps a hole 0.81 eV from the valence-band top, at a charge of 0. Methods can differ by half an eV or more on such a carrier, even on one structure.", "These further numbers aren't settled. A state at a charge of 0 isn't counted, since a carrier is bound less than in r²SCAN with its self-interaction taken out. If it is counted, then by HSE06's own states, at +1, 0 and −1, the metastable (0/−1) lies 0.12 eV above the valence-band top.", "No starting structure put a second hole into the first one's distortion, so a state with two may lie lower than any here, which would deepen its level or add one.", "HSE06 often makes so wide a gap too narrow, by a few tenths of an eV or, in the widest, by over 2 eV, so levels may lie further from one edge or both than is given, and one just inside the true gap may be missed."]}, "run_times": {"this_property": ["Our DFT code, r²SCAN single point (32 atoms, 24 k-points): 17 s on 4 vCPUs (AMD EPYC).", "Our DFT code, HSE06 single point with band energies (32 atoms, 24 k-points, bands at 1 k-point): 3.0 min on 16 vCPUs (AMD EPYC).", "Our DFT code, r²SCAN single point with band energies (32 atoms, 54 k-points, bands at 4 k-points): 11 s on 16 vCPUs (AMD EPYC).", "Our DFT code, r²SCAN DFPT Γ-point phonons, permittivity and Born charges with their ground state (32 atoms, 36 k-points, further k-points of its own for the field's response): 3.0 min on 16 vCPUs (Intel Xeon).", "pydefect, finite-size charge corrections, 17 runs: 2 to 7 s each on 4 vCPUs (AMD EPYC), summing to 49 s.", "Its runs, timed or not, include those on the perfect crystal, and the semilocal search for the defect's structures."]}}